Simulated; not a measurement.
{"formula": "Fe2CoRh8", "space_group": "C2/m", "property": "plasma frequency and Fermi velocity", "method": {"name": "r²SCAN", "program": "The DFT code and BoltzTraP2 26.3.1", "known_error": "In our tests on 28 metals, its plasma frequencies missed the measured ones by 13% in the median and were mostly too high, most of all in the magnets Fe and FeSn, at 1.7 and 2.6 times the measured."}, "notes": ["BoltzTraP2 interpolated the bands from 11305 irreducible k-points. The sums over the Fermi surface are at 300 K, without spin–orbit coupling. The plasma frequency is Drude's, unscreened. All electrons are taken to have one mean free path λ, which isn't calculated. Correlations that make electrons heavier are left out.", "These are the figures of the magnetic order that is given, and can change much with that order.", "The remaining notes are on the crystal's structure and ground state.", "r²SCAN puts the magnetic metals Cr, Fe and Co too low in energy beside many of their compounds, so one that has been made can seem unstable, most of all where that element is among its competing phases.", "r²SCAN can give a metal moments that are too large, or that the real one lacks, and can choose the wrong order."], "structure": {"cell": {"a": 13.498, "b": 3.797, "c": 5.95, "beta": 105.61}, "sites": [["Fe", "4i", 0.2733, 0, 0.3555], ["Co", "2a", 0, 0, 0], ["Rh", "4i", 0.0936, 0, 0.4565], ["Rh", "4i", 0.1805, 0, 0.9081], ["Rh", "4i", 0.3593, 0, 0.8087], ["Rh", "4i", 0.4559, 0, 0.2662]], "relaxed_in": "r²SCAN", "starting_structure": "a calculated one from the Alexandria database"}, "values": {"plasma_frequency_eV": 2.73, "rms_fermi_velocity_1e5_m_per_s": 1.97, "resistivity_times_mean_free_path_1e-16_ohm_m2": 14.4, "lowest_plasma_frequency_eV": 2.35, "highest_plasma_frequency_eV": 2.94, "resistivity_times_mean_free_path_along_best_axis_1e-16_ohm_m2": 12.3, "resistivity_times_mean_free_path_along_worst_axis_1e-16_ohm_m2": 18.5}, "ground_state": {"method": "r²SCAN", "program": "dft", "energy_above_hull_meV_per_atom": 57, "magnetic_order": "antiferromagnetic"}, "notes_on_the_results": {"notes": ["The plasma frequency is 2.94 eV along b, 2.85 at 21° from the normal to the ab plane and 2.35 along [10−1], with a root mean square of 2.73. On their own k-mesh, these sums have 0.98 states per eV and atom at the Fermi level.", "The resistivity times λ is 12.3 × 10⁻¹⁶ Ω m² along b, 13.6 at 21° from the normal to the ab plane and 18.5 along [10−1], with a harmonic mean of 14.4."]}, "run_times": {"this_property": ["r²SCAN single point with band energies, 84 runs (22 atoms, 400 k-points, spin-polarised): from 76 s (bands at 254 k-points) to 5.4 min (bands at 251 k-points) on 16 vCPUs, summing to 4.6 h.", "BoltzTraP2, band interpolation and Boltzmann transport, 4 runs (22 atoms, 36 bands): from 6 s (69 irreducible k-points) to 18 s (1,528 irreducible k-points) on 4 vCPUs (Intel Xeon), summing to 37 s.", "BoltzTraP2, band interpolation and Boltzmann transport, 2 runs (22 atoms, 36 bands): 83 s (4,302 irreducible k-points) and 6.1 min (11,305 irreducible k-points) on 32 vCPUs (AMD EPYC).", "Together these used 77 vCPU-hours."]}}